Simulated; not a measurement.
{"series": "Responses to fields and strains: Hf0.5Zr0.5O2 with 4 La on cation sites and 2 anion vacancies, in a cell of 32 formula units, as a (111) film", "what_changes": "the strain", "about": "These values are gathered from the members' own records, and the series may have further members that aren't given here. A pair of members is compared in the methods that have both. The methods disagree on it if two put it in opposite orders, each by more than any stated margin, and it's otherwise too close to tell if one is within that margin. Signs are counted likewise. A percentage is null where the mean size is within the margin. Agreement between methods doesn't show that they're right.", "quantities": [{"quantity": "the polar phase's static permittivity normal to the film", "methods_and_checks": ["DFT, for one domain at 0 K, from structures that the learned potential PET-MAD proposed. Each functional has its own relaxations. Against measurements, the static permittivity of stress-free cells in r²SCAN+rVV10 had errors of −31 to +145% (8 values) in HfO2 and its alloys and −11 to +27% (6 values) in ZrO2 and its alloys."], "members": [{"member": "-2%", "note": "No value in r²SCAN+rVV10. It distorted past our own limits for counting it as that phase, or changed its variant."}, {"member": "0%", "note": "In LDA the polar cell lies 25% of the way from the pure phase to the antipolar phase, so its piezoelectric constants can be far from an undistorted one's.", "r²SCAN+rVV10": 26.5, "r²SCAN": 27.0, "PBEsol": 27.5, "LDA": 26.4}, {"member": "2%", "note": "In every method the polar cell lies 28 to 30% of the way from the pure phase to the tetragonal phase, so its piezoelectric constants can be far from an undistorted one's. The polar phase's ions don't respond linearly to fields of ±1 MV/cm in r²SCAN+rVV10, so its linear values may hold only for much smaller ones.", "r²SCAN+rVV10": 27.7, "PBEsol": 28.6, "LDA": 26.2}], "agreement": {"margin": 0.3, "all methods": {"on_each_member's_sign": {"agree": 2, "disagree": 0}, "on_each_pair's_order": {"agree": 0, "disagree": 0, "too_close_to_tell": 1}}, "PBEsol against r²SCAN+rVV10": {"on_each_member's_sign": {"agree": 2, "disagree": 0}, "on_each_pair's_order": {"agree": 1, "disagree": 0}, "mean_difference": 0.95, "mean_absolute_difference_as_percent_of_the_mean_size": 3.5, "mean_absolute_difference_in_changes_between_members_as_percent_of_their_mean_size": 8.3}, "LDA against r²SCAN+rVV10": {"on_each_member's_sign": {"agree": 2, "disagree": 0}, "on_each_pair's_order": {"agree": 0, "disagree": 0, "too_close_to_tell": 1}, "mean_difference": -0.8, "mean_absolute_difference_as_percent_of_the_mean_size": 3.0, "mean_absolute_difference_in_changes_between_members_as_percent_of_their_mean_size": 116.7}}}, {"quantity": "the polar phase's e33, in C/m²", "methods_and_checks": ["DFT, for one domain at 0 K, from structures that the learned potential PET-MAD proposed. Each functional has its own relaxations. Signs are for an axis along the polarisation, as counted from the fluorite structure. This quantity wasn't checked against measurements in HfO2 or ZrO2."], "members": [{"member": "-2%", "note": "No value in r²SCAN+rVV10. It distorted past our own limits for counting it as that phase, or changed its variant."}, {"member": "0%", "note": "In LDA the polar cell lies 25% of the way from the pure phase to the antipolar phase, so its piezoelectric constants can be far from an undistorted one's.", "r²SCAN": -0.17, "PBEsol": -0.45, "LDA": -0.53}, {"member": "2%", "note": "In every method the polar cell lies 28 to 30% of the way from the pure phase to the tetragonal phase, so its piezoelectric constants can be far from an undistorted one's. The polar phase's ions don't respond linearly to fields of ±1 MV/cm in r²SCAN+rVV10, so its linear values may hold only for much smaller ones.", "PBEsol": -0.65, "LDA": -0.37}]}, {"quantity": "the polar phase's d33 with its plane clamped, in pm/V", "methods_and_checks": ["DFT, for one domain at 0 K, from structures that the learned potential PET-MAD proposed. Each functional has its own relaxations. Signs are for an axis along the polarisation, as counted from the fluorite structure. This quantity wasn't checked against measurements in HfO2 or ZrO2."], "members": [{"member": "-2%", "note": "No value in r²SCAN+rVV10. It distorted past our own limits for counting it as that phase, or changed its variant."}, {"member": "0%", "note": "In LDA the polar cell lies 25% of the way from the pure phase to the antipolar phase, so its piezoelectric constants can be far from an undistorted one's.", "r²SCAN": -2.88, "PBEsol": -1.85, "LDA": -1.42}, {"member": "2%", "note": "In every method the polar cell lies 28 to 30% of the way from the pure phase to the tetragonal phase, so its piezoelectric constants can be far from an undistorted one's. The polar phase's ions don't respond linearly to fields of ±1 MV/cm in r²SCAN+rVV10, so its linear values may hold only for much smaller ones.", "PBEsol": 0.28, "LDA": 1.1}]}, {"quantity": "the tetragonal phase's static permittivity normal to the film, with its fourfold axis at about 55° to the film's normal", "methods_and_checks": ["DFT, for one domain at 0 K, from structures that the learned potential PET-MAD proposed. Each functional has its own relaxations. Against measurements, the static permittivity of stress-free cells in r²SCAN+rVV10 had errors of −31 to +145% (8 values) in HfO2 and its alloys and −11 to +27% (6 values) in ZrO2 and its alloys."], "members": [{"member": "-2%", "note": "In every method the tetragonal cell has distorted with the cell's own period, and only 33 to 38% of the Hf and Zr that could have eight bonds keep them. That can halve its permittivity.", "r²SCAN+rVV10": 38.0, "r²SCAN": 38.1, "PBEsol": 33.4, "LDA": 30.0}, {"member": "0%", "note": "In every method the tetragonal cell has distorted with the cell's own period, and only 33 to 43% of the Hf and Zr that could have eight bonds keep them. That can halve its permittivity.", "r²SCAN+rVV10": 27.4, "r²SCAN": 29.3, "PBEsol": 29.5, "LDA": 30.1}, {"member": "2%", "note": "In every method the tetragonal cell has distorted with the cell's own period, and only 33 to 43% of the Hf and Zr that could have eight bonds keep them. That can halve its permittivity.", "r²SCAN+rVV10": 29.4, "r²SCAN": 41.3, "PBEsol": 29.5, "LDA": 27.8}], "agreement": {"margin": 0.3, "all methods": {"on_each_member's_sign": {"agree": 3, "disagree": 0}, "on_each_pair's_order": {"agree": 0, "disagree": 2, "too_close_to_tell": 1}}, "r²SCAN against r²SCAN+rVV10": {"on_each_member's_sign": {"agree": 3, "disagree": 0}, "on_each_pair's_order": {"agree": 2, "disagree": 1}, "mean_difference": 4.63, "mean_absolute_difference_as_percent_of_the_mean_size": 14.7, "mean_absolute_difference_in_changes_between_members_as_percent_of_their_mean_size": 111.3}, "PBEsol against r²SCAN+rVV10": {"on_each_member's_sign": {"agree": 3, "disagree": 0}, "on_each_pair's_order": {"agree": 2, "disagree": 0, "too_close_to_tell": 1}, "mean_difference": -0.8, "mean_absolute_difference_as_percent_of_the_mean_size": 7.2, "mean_absolute_difference_in_changes_between_members_as_percent_of_their_mean_size": 63.2}, "LDA against r²SCAN+rVV10": {"on_each_member's_sign": {"agree": 3, "disagree": 0}, "on_each_pair's_order": {"agree": 1, "disagree": 1, "too_close_to_tell": 1}, "mean_difference": -2.3, "mean_absolute_difference_as_percent_of_the_mean_size": 13.0, "mean_absolute_difference_in_changes_between_members_as_percent_of_their_mean_size": 100.9}}}]}